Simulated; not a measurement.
{"formula": "Mg14ZnFeO16", "space_group": "P4/mmm", "property": "magnetic ground state among collinear orders", "method": {"name": "r²SCAN+U (U = 2.5 eV on Fe)", "program": "dft", "known_error": "On oxides and halides with a U in our tests, it told rightly whether a magnet has a net moment or is an antiferromagnet in 158 of 184, missed measured ordered moments by 0.3 μB on average, and gave an order to 10 of 11 that really have none. Its competing phases and elements may have used any of our builds. Put on one zero, their energies agreed within 0.13 meV per atom in nine of ten, but about one magnetic run in fifty ended in another state."}, "notes": ["The moments are spins alone, and a site's is that within a sphere whose radius is about 0.4 of its atom's shortest bond.", "A label such as O6 counts that element's sites, in the structure's order.", "In our tests on oxides, the gap in r²SCAN with a U missed measured ones by 0.5 eV on average, and was about as often too wide as too narrow."], "caution": "Some of these results are doubtful; see the notes after them.", "values": {"magnetic_order": "antiferromagnetic", "kind_of_order_is_decided_in_this_method": true, "net_moment_μB_per_formula_unit": 0.0, "site_moments_μB": {"Fe": [3.43, -3.43], "O6": [0.03, -0.03]}, "list_of_orders": [{"order": "the ground state's order (spins opposed in all of the Fe–Fe pairs at 4.20 Å and none at 8.45 Å)", "energy_meV_per_magnetic_atom": -35}, {"order": "spins opposed in all of the Fe–Fe pairs at 4.20 Å and half at 8.45 Å", "energy_meV_per_magnetic_atom": -35}, {"order": "spins opposed in all of the Fe–Fe pairs at 4.20 Å and all at 8.45 Å", "energy_meV_per_magnetic_atom": -35}, {"order": "spins opposed in none of the Fe–Fe pairs at 4.20 Å and half at 8.45 Å", "energy_meV_per_magnetic_atom": 0.0}, {"order": "parallel spins", "energy_meV_per_magnetic_atom": 0}]}, "structure": {"cell": {"a": 8.453, "c": 4.204}, "sites": [["Mg", "2e", 0, 0.5, 0.5], ["Mg", "4k", 0.25, 0.25, 0.5], ["Mg", "4l", 0.2496, 0, 0], ["Mg", "4n", 0.2472, 0.5, 0], ["Zn", "1b", 0, 0, 0.5], ["Fe", "1d", 0.5, 0.5, 0.5], ["O", "1a", 0, 0, 0], ["O", "1c", 0.5, 0.5, 0], ["O", "2f", 0, 0.5, 0], ["O", "4j", 0.2502, 0.2502, 0], ["O", "4m", 0.2523, 0, 0.5], ["O", "4o", 0.244, 0.5, 0.5]], "relaxed_in": "r²SCAN+U (U = 2.5 eV on Fe)", "starting_structure": "a calculated one from the Materials Project"}, "ground_state": {"method": "r²SCAN+U", "program": "dft", "energy_above_hull_meV_per_atom": 10}, "notes_on_the_results": {"notes": ["By their coarse meshes of k-points, the list's energies can be several meV off.", "The lowest calculated mixture of competing phases rests on the fitted energy of Fe, with which that metal's compounds are usually off by 0.1 eV for each of its atoms, and seldom by over 0.3. Alloys and other metal-rich compounds of Fe are left out in r²SCAN+U, and one of them might lower the mixture.", "Spins are opposed in all of the Fe–Fe pairs at 4.20 Å. The spins form alternating (001) layers, 4.2 Å apart. The pairs that O bridges at over 140° are Fe–O–Fe at 4.20 Å (180°), all opposed.", "This is the lowest state found from seven collinear starts. The list's distances and energies, per Fe, are from rougher runs with fewer k-points, on the structure relaxed from parallel spins. With the full k-points, and relaxed only where that promised a gain, this state lies 35 meV per Fe below parallel spins. Relaxing this order promised next to no gain, so its structure is the one to which the parallel start relaxed. The list leaves out further states, from 0.0 up.", "The electrons with a U may settle in several states, and this is the lowest that a search found in this cell. A run that starts from free atoms' orbitals, with high parallel spins, ends instead in a metal. That lies 22 meV per atom above the lowest state that a search of the orbitals finds, with both on a starting guess that a learned potential had relaxed and DFT hadn't."]}}